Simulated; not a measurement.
{"formula": "MnIr3Zn2", "space_group": "Cmmm", "property": "orbital make-up of the electronic states", "method": {"name": "r²SCAN, with Löwdin's projections of the states", "program": "our DFT code", "known_error": "In our tests on 61 crystals, our DFT code and VASP agreed within 0.05 eV on a centre and 1 point on a share nine times in ten, but another choice of orbitals often changes a share by 10 to 60% of itself, and typically moves a centre by 0.1 eV, or by 0.3 for an early metal's d and 0.7 for a metal's p."}, "notes": ["Our DFT code projects the states on free atoms' orbitals, made orthogonal by Löwdin's method, and our own script averages over energy, so counts and shares are approximate.", "A shell's centre is the mean energy of the middle 80% of its filled states, over all its element's atoms, and its marks are the means around their 10% and 90% points. Its count includes its share of the bonds, so a formally empty shell has one too.", "In our tests against measurement (in arXiv:1505.05245 and arXiv:2007.11150), r²SCAN put the d states of Zn and Cd 1.6 to 3.2 eV too high.", "Energies are from the Fermi level, and states are counted down to −12 eV, or −17 for Zn 3d. A shell may have gaps between its marks, so its centre is a mean and needn't be a level. Weight in a distant band can pull a mark far out, and the centre too.", "Densities of states are of both spins, and are converged to about 5%, except beside narrow peaks and in dips. Those at the Fermi level are averaged over about 0.1 eV, so beside a steep edge they take in its tail.", "The rest of the states lies in shells that aren't named, such as most elements' outer s, or in no orbital, as between the atoms. Most metals' empty p shells aren't projected on, so their neighbours' counts and shares take in part of that weight.", "These states are calculated without spin–orbit coupling, which would split Ir 5d.", "The remaining notes are on the crystal's structure and ground state.", "r²SCAN can give a metal moments that are too large, or that the real one lacks, and can choose the wrong order."], "structure": {"cell": {"a": 4.255, "b": 12.753, "c": 5.983}, "sites": [["Mn", "4i", 0, 0.1647, 0], ["Ir", "4k", 0, 0, 0.2488], ["Ir", "8n", 0, 0.3315, 0.2478], ["Zn", "2b", 0.5, 0, 0], ["Zn", "2c", 0.5, 0, 0.5], ["Zn", "4j", 0, 0.1664, 0.5]], "relaxed_in": "r²SCAN", "starting_structure": "a calculated one from the Alexandria database"}, "values": {"filled_shells": {"Mn 3d": {"electrons_per_atom": 5.5, "centre_eV": -2.9, "lower_mark_eV": -5.0, "upper_mark_eV": -1.0}, "Ir 5d": {"electrons_per_atom": 8.3, "centre_eV": -2.79, "lower_mark_eV": -5.7, "upper_mark_eV": -0.8}, "Zn 3d": {"electrons_per_atom": 10.0, "centre_eV": -7.01, "lower_mark_eV": -7.5, "upper_mark_eV": -5.6}}, "states_at_the_fermi_level_per_eV_per_atom": 0.53, "mean_states_per_eV_per_atom_in_ranges_from_the_fermi_level": {"−1.5 to 0 eV": 0.91, "−0.3 to 0 eV": 0.59, "0 to 0.3 eV": 0.45, "0 to 1.5 eV": 0.34}, "shares_at_the_fermi_level_percent": {"Ir 5d": 68, "Mn 3d": 20, "Zn 3d": 2, "the rest": 10}, "states_at_the_fermi_level_per_eV_per_atom_of_its_element": {"Mn 3d": 0.65, "Ir 5d": 0.72, "Zn 3d": 0.028}}, "ground_state": {"method": "r²SCAN", "program": "our DFT code", "energy_above_hull_meV_per_atom": 25, "magnetic_order": "antiferromagnetic"}, "notes_on_the_results": {"notes": ["Within 1.5 eV of the Fermi level the density of states, per eV and atom and averaged over about 0.1 eV, is highest (1.60) at the lower end of that range. Within 1.5 eV of the Fermi level it is lowest (0.22) at +1.20 eV."]}, "run_times": {"this_property": ["Our DFT code, r²SCAN single point with density of states (24 atoms, 9×9×9 k-mesh, 16×16×16 k-mesh for the density of states, spin-polarised): 5.4 min on 16 vCPUs (AMD EPYC)."]}}